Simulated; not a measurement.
{"formula": "Sc2TeS2", "space_group": "Immm", "property": "point defect", "of": {"defect": "N on Te's site"}, "method": {"name": "r²SCAN+rVV10 supercell at one k-point, searched from several starting structures in PBEsol, corrected for its size, and set against HSE06's band edges", "program": "VASP 6.6.1, with our DFT code for the band edges and the permittivity, and pydefect 0.10.1 for the correction", "known_error": "Twenty-four acceptors' levels were 0.26 eV from measured ones on average, and mostly too deep; formation energies were 0.5 eV off for Schottky and Frenkel pairs, nearly all in halides, and a like calculation of neutral oxygen vacancies was 0.8 eV off."}, "notes": ["Charges from +1 to −1 were calculated, in a supercell of 50 atoms whose images lie 10.9 Å apart. There, at one mean-value k-point, away from Γ, VASP relaxed nine defect structures with PBEsol, and then, with r²SCAN+rVV10, the best at each charge that the defect held. A relaxation stops, often at its first step in the second functional, once it is predicted to gain under 4 meV more in the first or 8 meV in the second, and that gain is counted. One that runs out of steps may have up to 50 meV left. The size correction (after Kumagai and Oba) uses a static permittivity of 17 to 24 by axis.", "N₂ is taken as no richer than at 1000 K and 1 bar, and all else is at 0 K.", "Only the nearest neighbours are listed, so longer bonds may be left out.", "The remaining notes are on the crystal's structure and ground state.", "Without spin–orbit coupling, a narrow gap in r²SCAN+rVV10 of a compound of Sb, Te, Hg or Tl can be too wide as well as too narrow."], "structure": {"cell": {"a": 3.9, "b": 5.079, "c": 12.531}, "sites": [["Sc", "4i", 0, 0, 0.1707], ["Te", "2b", 0, 0.5, 0.5], ["S", "4j", 0.5, 0, 0.3044]], "relaxed_in": "r²SCAN+rVV10", "starting_structure": "a calculated one, made by putting other elements into a structure from the Materials Project or the Crystallography Open Database and relaxing it with the learned potential PET-OMat"}, "values": {"host_band_gap_eV": 1.53, "stable_charges": [0, -1], "transition_levels": [{"charges": "0/-1", "above_valence_band_eV": 0.01, "below_conduction_band_eV": 1.52, "kind": "shallow acceptor"}], "formation_energy_with_fermi_level_at_valence_band_top_eV": {"0": 3.23, "-1": 3.25}, "formation_energy_with_fermi_level_in_mid_gap_eV": 2.48, "growth_for_these_energies": {"favours_the_defect": "most", "chemical_potentials_from_elements_at_0_K_eV": {"N": -1.03, "Te": -0.08}, "in_equilibrium_with": ["the phases into which the crystal would decompose, in its place", "N₂ gas at 1000 K and 1 bar", "solid Sc₂Te₃ from the Materials Project", "solid ScN from the Materials Project"]}}, "ground_state": {"method": "r²SCAN+rVV10", "program": "our DFT code", "energy_above_hull_meV_per_atom": 25, "magnetic_order": "none"}, "notes_on_the_results": {"notes": ["Aligned by the mean electrostatic potential, HSE06's valence-band top lies 0.19 eV below r²SCAN+rVV10's, and its conduction-band bottom 0.28 eV above r²SCAN+rVV10's, whose gap is 1.05 eV with the supercell's settings. These values leave out spin–orbit coupling, which narrows the ground state's gap by 0.08 eV. Unless it is said below, a deep level stays put while those edges move, so its depth changes by that edge's shift.", "The level (0/−1) is shallow: no deeper state of its hole was found by a search that began in PBEsol, and a hydrogen-like model with a calculated band mass of 0.3 free-electron masses binds it by roughly 0.011 eV.", "At a charge of −1, it has 3 Sc at 2.02 to 2.10 Å, where Te had 4 Sc at 2.89 Å (of which 1 Sc is now 3.68 Å away), and lies 0.6 Å off the site, and 2 Sc atoms have moved 0.9 to 1.0 Å towards the defect's site.", "These energies put the crystal 25 meV per atom above its competing phases of other formulas, which is within the functional's error, so it is taken as level with them, which narrows the chemical potentials' range or fixes them."]}, "run_times": {"this_property": ["Our DFT code, r²SCAN single point, 2 runs (5 atoms): 5 s (72 k-points) and 12 s (320 k-points) on 4 vCPUs (AMD EPYC).", "Our DFT code, r²SCAN single point with band energies, 3 runs (5 atoms, 72 k-points): from 7 s (bands at 12 k-points) to 46 s (bands at 109 k-points) on 4 vCPUs, summing to 61 s.", "Our DFT code, HSE06 single point with band energies (5 atoms, 144 k-points, bands at 6 k-points): 1.8 min on 16 vCPUs (Intel Xeon).", "Our DFT code, r²SCAN single point with band energies (5 atoms, 243 k-points, bands at 4 k-points): 4 s on 4 vCPUs (AMD EPYC 9R45).", "Our DFT code, r²SCAN DFPT Γ-point phonons, permittivity and Born charges with their ground state (5 atoms, 144 k-points, 576-point k-mesh for the density and further k-points of its own for the field's response): 1.9 min on 4 vCPUs (Intel Xeon Platinum 8375C).", "pydefect, finite-size charge corrections, 15 runs: 2 to 5 s each on 4 vCPUs, summing to 45 s.", "Its runs, timed or not, include those on the perfect crystal, and any on an element, but not those behind its hull of competing phases."]}}